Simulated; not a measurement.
{"title": "Electromigration barriers: the Cu vacancy on CuAl(110)", "crystal": {"formula": "CuAl", "structure": "space group C2/m", "space group": "C2/m (12)", "r²SCAN conventional cell's edges in Å, and its angles": [11.975, 4.066, 6.854, 90.0, 124.883, 90.0]}, "face": "An ideal cut, bare and relaxed, with no search for a reconstruction or segregation. It has Al outermost. Of this plane's 8 ideal cuts it's the lowest in r²SCAN, at the exact composition. Those cuts are all between whole layers. A face with only part of its top layer wasn't among them, and can be lower.", "method": "Plane-wave PAW DFT, in a periodic slab of 168 atoms, 8.6 Å thick, with its lowest layers held, about 15 Å of vacuum and a dipole correction, at the perfect crystal's lattice at 0 K, with no spin–orbit coupling or zero-point energy. The learned potential PET-MAD proposed the starting structures, and gives none of the values. Structures and vibrations are r²SCAN's, without spin, with 0.25 eV of Gaussian smearing and k-points about 0.19 Å⁻¹ apart. Energies are single points on an interpolated mesh that is twice as fine, extrapolated from 0.15 eV of smearing to none, each with a search for lower electronic and magnetic states at 0.35 Å⁻¹. PBEsol and RPBE take those structures, scaled to their own volumes of the crystal. The smooth cutoff's middle is 450 eV in r²SCAN and 360 eV in the others. In our usual cell, of 72 sites, the defect came too near its own image, so the whole search was repeated in this wider one. The runs below include every cell's, and our tests of size began from the usual cells. The chemical potentials come from a bulk cell of 100 sites. The vibrations of form 2, form 3, form 4, form 5 and the saddle of hop 7 were run separately, in 147 minutes on an H100, and aren't among its listed runs.", "lab_check": "This method missed its lab check. The main method differed from 11 measured barriers of a metal's own adatom, on faces of Al, Cu, Ir, Rh and W, by 22% on average (9 too high), and gave no value for 1 more. Our limit for passing is 20%. Vacancies, formation energies and compounds' faces are unchecked.", "our_tests": "In r²SCAN, on pure metals, larger slabs moved 47 defects' easiest barriers on average by 5% of their mean size (0.29 eV at most, and 8 by over 10%), their formation energies by 10% (0.22 eV, and 22), and 39 activation energies by 4% (0.28 eV, and 7). Denser k-points moved barriers and activation energies by under 1% on average, and δD's prefactor by up to twofold. Compounds' faces weren't tested so. A search can miss a lower form or route. ", "about": "As this defect travels it carries 1 Cu atom the other way. A migration barrier is the highest saddle of the lowest route found on which the defect advances without end, over the lowest form that has the same atoms, which needn't lie on that route. How much it carries depends on its number too, so the activation energy adds its formation energy, with atoms taken from or given to the bulk. That is an effective energy at 300 °C, with the chemical potentials that the bulk's single defects set at the exact composition. δD is its number per area in equilibrium, with its vibrations' entropy, times its diffusion coefficient and an atom's volume, on a terrace with no steps or thermal expansion. Neither δD nor the activation energy is given where it forms for under 0.15 eV in this slab, since a face with so cheap a defect wouldn't stay as it was cut. Rates are from classical harmonic transition-state theory, with the forms in equilibrium with each other, and are poor for barriers under about 0.15 eV. All methods use r²SCAN's vibrations of all the free atoms, in which any mode under 0.9 THz counts as that, but for a saddle's unstable one. Diffusion is that of a walk on the listed hops. A hop with no prefactor of its own takes that of r²SCAN's limiting one, and a form with no vibrations of its own takes the entropy of r²SCAN's lowest. The walk's count of parallel paths can be threefold off. The temperatures stand for a working chip, an accelerated test and the hottest step in making its wiring, at zero pressure. The current's force isn't calculated here. Lengths are in Å, volumes in Å³, charges in e and moments in μB. Bader charges are rough, and are left out where the program found their basins unstable. In r²SCAN the Cu vacancy on (110) rests at 0 K as Al vacancy and Al on Cu's site, which is 0.74 eV lower, and its barrier counts from there.", "search": {"about": "The potential tried hops of near atoms of either element into an empty site, and of two in a chain where one alone fell back. The defect had to stay within about 5 Å across, with at most three further misplaced atoms or empty sites, and no deeper than 1.6 Å. That width left out its displaced neighbours. A second search, from another seed, went on from the first. It sought no saddle over 7 eV. r²SCAN screened the likely hops by single points, and refined the lowest routes by climbing-image elastic bands.", "on the potential": {"forms": 21, "elastic bands": 74}, "in r²SCAN": {"single points": 34, "relaxations": 12, "elastic bands": 11}}, "effective formation energy of its lowest form, eV": {"r²SCAN": -0.16, "PBEsol": -0.21, "RPBE": -0.11, "spread": "0.09 eV, or 56% of their mean size"}, "supercell": [[16.3583, 5.7622, 0.0], [-11.5457, 11.5244, 0.0], [0.0, 0.0, 24.0]], "top layers of the clean face, in r²SCAN": {"Al": {}, "Cu": {}}, "forms, with energies over each method's lowest": [{"form": 1, "energy, eV": {"r²SCAN": 0.0, "PBEsol": 0.03, "RPBE": 0.01}, "in r²SCAN": {"parts": [{"part": "Al vacancy", "site's depth under the top": 0.0, "neighbours": {"Al": "1 at 2.38, 1 at 2.45, 1 at 2.63, 1 at 2.65", "Cu": "1 at 2.49, 1 at 2.60"}, "neighbours in the perfect cell": {"Cu": "1 at 2.52, 1 at 2.58, 1 at 2.61", "Al": "1 at 2.52, 1 at 2.63, 1 at 2.69"}}, {"part": "Al on Cu's site", "site's depth under the top": 1.1, "neighbours": {"Al": "1 at 2.54, 1 at 2.60, 1 at 2.74, 1 at 2.77, 1 at 2.93", "Cu": "1 at 2.63, 1 at 2.67, 1 at 2.70"}}], "the parts' distances from each other, from an antisite's lattice site": [2.52], "structure": {"elements, in order": "Al35Cu42Al56Cu34", "positions": [[-2.0235, 4.4222, 6.9492], [3.8165, 1.6182, 7.4096], [0.7221, 4.5763, 7.8699], [1.2535, 1.6865, 8.7025], [5.0725, 2.3918, 9.8732], [-4.6348, 10.1844, 6.9492], [1.2052, 7.3804, 7.4096], [-1.8892, 10.3385, 7.8699], [-1.3578, 7.4487, 8.7025], [2.4612, 8.154, 9.8732], [4.2997, 4.4222, 6.9492], [-1.4061, 13.1426, 7.4096], [7.0453, 4.5763, 7.8699], [-3.9691, 13.2109, 8.7025], [-0.1501, 13.9162, 9.8732], [1.6884, 10.1844, 6.9492], [7.5284, 7.3804, 7.4096], [4.434, 10.3385, 7.8699], [4.9654, 7.4487, 8.7025], [8.7844, 8.154, 9.8732], [10.6229, 4.4222, 6.9492], [4.9171, 13.1426, 7.4096], [1.8227, 16.1007, 7.8699], [2.3541, 13.2109, 8.7025], [6.1731, 13.9162, 9.8732], [8.0116, 10.1844, 6.9492], [13.8516, 7.3804, 7.4096], [10.7572, 10.3385, 7.8699], [11.2886, 7.4487, 8.7025], [-1.2507, 2.3918, 9.8732], [5.4003, 15.9466, 6.9492], [-5.118, 7.3804, 7.4096], [-8.2124, 10.3385, 7.8699], [8.6773, 13.2109, 8.7025], [-3.862, 8.154, 9.8732], [2.0353, 2.9115, 6.5], [-5.9481, 11.8493, 8.3192], [2.9393, 3.5149, 8.8793], [-1.3043, 4.9203, 9.2879], [-8.1591, 12.0878, 9.6964], [0.7283, 3.7534, 10.2566], [-0.576, 8.6737, 6.5], [2.9863, 6.0871, 8.3192], [0.328, 9.2771, 8.8793], [-3.9156, 10.6825, 9.2879], [0.7753, 6.3256, 9.6964], [-1.883, 9.5156, 10.2566], [-3.1873, 14.4359, 6.5], [0.375, 11.8493, 8.3192], [9.2625, 3.5149, 8.8793], [5.0189, 4.9203, 9.2879], [-1.836, 12.0878, 9.6964], [7.0515, 3.7534, 10.2566], [5.7472, 8.6737, 6.5], [9.3095, 6.0871, 8.3192], [6.6512, 9.2771, 8.8793], [2.4076, 10.6825, 9.2879], [7.0985, 6.3256, 9.6964], [4.4402, 9.5156, 10.2566], [3.1359, 14.4359, 6.5], [6.6982, 11.8493, 8.3192], [4.0399, 15.0393, 8.8793], [11.3421, 4.9203, 9.2879], [4.4872, 12.0878, 9.6964], [1.8289, 15.2778, 10.2566], [12.0704, 8.6737, 6.5], [15.6327, 6.0871, 8.3192], [-3.3839, 3.5149, 8.8793], [8.7308, 10.6825, 9.2879], [13.4217, 6.3256, 9.6964], [10.7634, 9.5156, 10.2566], [-6.8992, 8.6737, 6.5], [-3.3369, 6.0871, 8.3192], [-5.9952, 9.2771, 8.8793], [-10.2388, 10.6825, 9.2879], [-5.5479, 6.3256, 9.6964], [-8.2062, 9.5156, 10.2566], [2.9981, 5.2406, 10.7493], [2.5337, 2.4563, 11.1747], [-0.5597, 5.442, 11.6668], [-0.0014, 2.5027, 12.2769], [3.765, 3.1863, 13.6513], [-7.6141, 11.9033, 14.5184], [-0.4943, 4.5687, 14.2993], [-0.1722, 1.9033, 14.8703], [0.4142, 11.0346, 10.7245], [-0.0697, 8.2188, 11.1797], [-3.1955, 11.2126, 11.6933], [-2.5931, 8.2849, 12.3679], [1.2139, 8.9407, 13.6314], [1.5235, 6.101, 14.5266], [-1.0292, 9.2743, 15.0678], [-2.9497, 7.6358, 14.9645], [9.344, 5.2578, 10.7289], [-2.6958, 13.9711, 11.1797], [5.7363, 5.4453, 11.6938], [6.31, 2.5377, 12.3637], [-1.41, 14.7137, 13.6146], [-1.2179, 11.841, 14.5221], [7.8894, 3.5027, 15.0595], [-5.5899, 13.4108, 14.9558], [6.7311, 11.0207, 10.7271], [6.2439, 8.2071, 11.1733], [3.1338, 11.2094, 11.6878], [3.7071, 8.2746, 12.3677], [7.5311, 8.9539, 13.5998], [7.6975, 6.0703, 14.5207], [5.334, 9.3011, 15.0832], [3.4445, 7.6603, 14.9991], [4.1124, 16.7854, 10.7184], [3.6353, 13.9742, 11.1759], [12.072, 5.4401, 11.6947], [1.1069, 14.0516, 12.3579], [4.9143, 14.7047, 13.6227], [5.1149, 11.8542, 14.5188], [2.684, 15.0357, 15.0814], [0.7684, 13.3974, 14.9568], [-3.2959, 5.2603, 10.731], [12.5538, 8.1959, 11.1695], [9.4644, 11.2161, 11.6891], [10.0446, 8.289, 12.3719], [-2.5449, 3.1341, 13.5969], [14.0903, 6.08, 14.5362], [11.5878, 9.2608, 15.0688], [9.6881, 7.6089, 14.9671], [-5.9124, 11.0148, 10.7274], [-6.3963, 8.2105, 11.1767], [-9.5127, 11.2071, 11.67], [7.4293, 14.0538, 12.3539], [-5.117, 8.9531, 13.6073], [-4.9282, 6.0731, 14.527], [-7.3491, 9.3184, 15.0619], [7.1146, 13.4014, 14.9571], [-7.2348, 12.6549, 12.0653], [1.6358, 4.3072, 12.7117], [4.816, 17.2581, 13.1427], [1.9579, 1.4673, 13.495], [1.6809, 6.8845, 12.0856], [-0.9278, 10.1231, 12.5904], [-2.581, 5.7102, 13.18], [-0.6162, 7.1798, 13.6182], [-3.102, 10.2483, 14.0126], [-0.9196, 12.6583, 12.0891], [7.9916, 4.3527, 12.5969], [-5.247, 11.5206, 13.1845], [-3.2539, 12.9595, 13.5878], [5.8019, 4.4755, 14.0266], [8.0186, 6.8963, 12.0913], [5.3911, 10.1101, 12.5971], [3.6927, 5.726, 13.1934], [5.6817, 7.2014, 13.5812], [3.2332, 10.2498, 14.0124], [5.4071, 12.6573, 12.0871], [2.7793, 15.8768, 12.6017], [1.0974, 11.5074, 13.1687], [3.0752, 12.961, 13.5875], [12.1599, 4.4866, 14.0182], [14.3374, 6.896, 12.1053], [11.7231, 10.1137, 12.5971], [10.0245, 5.7407, 13.1652], [12.0045, 7.164, 13.6253], [9.5419, 10.255, 14.0071], [-4.6166, 6.8953, 12.0992], [-7.2654, 10.1278, 12.5986], [7.424, 11.5162, 13.1604], [-6.9586, 7.2107, 13.5913], [-9.4333, 10.2483, 13.9999]]}}}, {"form": 2, "energy, eV": {"r²SCAN": 0.01, "PBEsol": 0.0, "RPBE": 0.0}, "in r²SCAN": {"parts": [{"part": "Al vacancy", "site's depth under the top": 0.0}, {"part": "Al on Cu's site", "site's depth under the top": 1.5}], "the parts' distances from each other, from an antisite's lattice site": [4.55], "its vibrations' entropy over form 1's, in k": -0.3, "its share of these defects at 300 °C": 0.23}}, {"form": 3, "energy, eV": {"r²SCAN": 0.04, "PBEsol": 0.01, "RPBE": 0.16}, "in r²SCAN": {"parts": [{"part": "Al vacancy", "site's depth under the top": 0.0}, {"part": "Al on Cu's site", "site's depth under the top": 1.1}], "the parts' distances from each other, from an antisite's lattice site": [2.52], "other atoms far off any site, with that distance": [["Al", 1.45]], "its vibrations' entropy over form 1's, in k": 0.9, "its share of these defects at 300 °C": 0.37}}, {"form": 4, "energy, eV": {"r²SCAN": 0.15, "PBEsol": 0.15, "RPBE": 0.13}, "in r²SCAN": {"parts": [{"part": "Al vacancy", "site's depth under the top": 0.0}, {"part": "Al on Cu's site", "site's depth under the top": 1.1}], "the parts' distances from each other, from an antisite's lattice site": [4.49], "its vibrations' entropy over form 1's, in k": 0.4, "its share of these defects at 300 °C": 0.02}}, {"form": 5, "energy, eV": {"r²SCAN": 0.17, "PBEsol": 0.2, "RPBE": 0.06}, "in r²SCAN": {"parts": [{"part": "Al vacancy", "site's depth under the top": 0.0}, {"part": "Al on Cu's site", "site's depth under the top": 1.1}, {"part": "Al on Cu's site", "site's depth under the top": 1.5}, {"part": "Cu on Al's site", "site's depth under the top": 0.1}], "the parts' distances from each other, from an antisite's lattice site": [2.52, 2.58, 2.52, 3.94, 2.79, 2.71], "its vibrations' entropy over form 1's, in k": 0.4, "its share of these defects at 300 °C": 0.02}}, {"form": 6, "energy, eV": {"r²SCAN": 0.21, "PBEsol": 0.19, "RPBE": 0.15}, "in r²SCAN": {"parts": [{"part": "Al vacancy", "site's depth under the top": 0.0}, {"part": "Al on Cu's site", "site's depth under the top": 1.5}, {"part": "Al on Cu's site", "site's depth under the top": 1.1}, {"part": "Cu on Al's site", "site's depth under the top": 0.1}], "the parts' distances from each other, from an antisite's lattice site": [4.55, 8.27, 6.11, 3.94, 2.71, 2.79], "other atoms far off any site, with that distance": [["Al", 0.66]]}}, {"form": 7, "energy, eV": {"r²SCAN": 0.3, "PBEsol": 0.29, "RPBE": 0.19}, "in r²SCAN": {"parts": [{"part": "Al vacancy", "site's depth under the top": 0.0}, {"part": "Al on Cu's site", "site's depth under the top": 1.5}], "the parts' distances from each other, from an antisite's lattice site": [2.58]}}, {"form": 8, "energy, eV": {"r²SCAN": 0.45, "PBEsol": 0.44, "RPBE": 0.43}, "in r²SCAN": {"parts": [{"part": "Al vacancy", "site's depth under the top": 0.1}, {"part": "Al on Cu's site", "site's depth under the top": 1.1}], "the parts' distances from each other, from an antisite's lattice site": [2.79]}}, {"form": 9, "energy, eV": {"r²SCAN": 0.46, "PBEsol": 0.46, "RPBE": 0.33}, "in r²SCAN": {"parts": [{"part": "Al vacancy", "site's depth under the top": 0.1}, {"part": "Al on Cu's site", "site's depth under the top": 1.1}, {"part": "Al on Cu's site", "site's depth under the top": 1.5}, {"part": "Cu on Al's site", "site's depth under the top": 0.0}], "the parts' distances from each other, from an antisite's lattice site": [2.79, 2.71, 2.52, 3.94, 2.52, 2.58]}}, {"form": 10, "energy, eV": {"r²SCAN": 0.74, "PBEsol": 0.72, "RPBE": 0.63}, "in r²SCAN": {"parts": [{"part": "Cu vacancy", "site's depth under the top": 1.5}]}}, {"form": 11, "energy, eV": {"r²SCAN": 1.01, "PBEsol": 0.93, "RPBE": 0.76}, "in r²SCAN": {"parts": [{"part": "Cu vacancy", "site's depth under the top": 1.1}, {"part": "Al on Cu's site", "site's depth under the top": 1.5}, {"part": "Cu on Al's site", "site's depth under the top": 0.0}], "the parts' distances from each other, from an antisite's lattice site": [3.94, 2.52, 2.58]}}], "hops, with energies likewise": [{"hop": 1, "from form": 3, "to form": 1, "moves": ["Al goes 1.43 Å, from off the sites to Al's site"], "saddle, eV": {"r²SCAN": 0.08, "PBEsol": 0.08, "RPBE": 0.14}}, {"hop": 2, "from form": 1, "to form": 8, "moves": ["Al goes 1.98 Å, from Al's site to Al's site"], "saddle, eV": {"r²SCAN": 0.52, "PBEsol": 0.48, "RPBE": 0.49}}, {"hop": 3, "from form": 5, "to form": 9, "moves": ["Cu goes 2.4 Å, from Al's site to Al's site", "Al swings aside and back"], "saddle, eV": {"r²SCAN": 0.81, "PBEsol": 0.73, "RPBE": 0.65}}, {"hop": 4, "from form": 7, "to form": 10, "moves": ["Al goes 2.24 Å, from Cu's site to Al's site"], "saddle, eV": {"r²SCAN": 0.84, "PBEsol": 0.77, "RPBE": 0.68}}, {"hop": 5, "from form": 5, "to form": 6, "moves": ["Al goes 2.51 Å, from Cu's site to Al's site", "Al goes 2.44 Å, from Al's site to Cu's site", "Al goes 2.29 Å, from Al's site to Al's site"], "saddle, eV": {"r²SCAN": 0.95, "PBEsol": 0.81, "RPBE": 0.79}}, {"hop": 6, "from form": 11, "to form": 7, "moves": ["Cu goes 2.2 Å, from Al's site to Cu's site"], "saddle, eV": {"r²SCAN": 1.13, "PBEsol": 1.06, "RPBE": 0.87}}, {"hop": 7, "from form": 9, "to form": 11, "moves": ["Al goes 2.84 Å, from Cu's site to Al's site"], "saddle, eV": {"r²SCAN": 1.3, "PBEsol": 1.16, "RPBE": 1.03}, "r²SCAN Vineyard prefactor from form 1, THz": 43.0}, {"hop": 8, "from form": 8, "to form": 6, "moves": ["Cu goes 2.85 Å, from Cu's site to Al's site", "Al goes 2.34 Å, from Al's site to Cu's site", "Al goes 2.25 Å, from Al's site to Al's site"], "saddle, eV": {"r²SCAN": 1.33, "PBEsol": 1.15, "RPBE": 1.12}, "r²SCAN Vineyard prefactor from form 1, THz": 97.0}, {"hop": 9, "from form": 10, "to form": 1, "moves": ["Cu goes 2.81 Å, from Cu's site to Cu's site", "Al goes 2.38 Å, from Al's site to Cu's site", "Al swings aside and back"], "saddle, eV": {"r²SCAN": 1.35, "PBEsol": 1.21, "RPBE": 1.19}, "r²SCAN Vineyard prefactor from form 1, THz": 110.0}], "directions": {"along [1-10]": {"note": "In r²SCAN the lowest routes run no nearer than 66° to this direction, and count by their component. To go straight that way takes a higher hop.", "the hops in one period of r²SCAN's route, each in some orientation and sense": [9, 2, 8, 5, 3, 7, 6, 4], "limiting hop": {"r²SCAN": 9, "PBEsol": 9, "RPBE": 9}, "migration barrier, eV": {"r²SCAN": 1.35, "PBEsol": 1.21, "RPBE": 1.19, "spread": "0.16 eV, or 13% of their mean size"}, "each method's limiting saddle over the plain Cu vacancy on (110), eV": {"r²SCAN": 0.6, "PBEsol": 0.49, "RPBE": 0.56}, "rates": {"r²SCAN unstable mode, i THz": 1.0, "r²SCAN Vineyard prefactor from form 1, in the fixed cell, THz": 110.0, "prefactor in a method with another limiting hop or lowest form, from r²SCAN's vibrations of those, as used, THz": {"PBEsol": 150.0, "RPBE": 150.0}, "log10 of the passages over one such saddle each way, per second, over the number of defects in the lowest form": {"100 °C": {"r²SCAN": -4.1, "PBEsol": -2.1, "RPBE": -1.9, "spread": 2.2}, "300 °C": {"r²SCAN": 2.2, "PBEsol": 3.6, "RPBE": 3.7, "spread": 1.5}, "400 °C": {"r²SCAN": 4.0, "PBEsol": 5.1, "RPBE": 5.3, "spread": 1.3}}}, "log10 of the defect's own diffusion coefficient at 300 °C, in cm²/s": {"r²SCAN": -13.8, "PBEsol": -12.7, "RPBE": -12.1}, "limiting saddle, in r²SCAN": {"moving atoms": [{"element": "Cu", "off the straight line": 0.81, "neighbours": {"Cu": "1 at 2.33", "Al": "1 at 2.39, 1 at 2.41, 1 at 2.61, 1 at 2.75, 1 at 2.83"}}, {"element": "Al", "off the straight line": 0.67, "neighbours": {"Cu": "1 at 2.39, 1 at 2.62, 1 at 2.81", "Al": "1 at 2.62, 1 at 2.72, 1 at 2.79, 1 at 2.97"}}, {"element": "Al", "off the straight line": 1.2, "neighbours": {"Cu": "1 at 2.44, 1 at 2.47, 1 at 2.81", "Al": "1 at 2.62, 1 at 2.68"}}], "structure": {"elements, in order": "Al35Cu42Al56Cu34", "positions": [[-2.0235, 4.4222, 6.9492], [3.8165, 1.6182, 7.4096], [0.7221, 4.5763, 7.8699], [1.2535, 1.6865, 8.7025], [5.0725, 2.3918, 9.8732], [-4.6348, 10.1844, 6.9492], [1.2052, 7.3804, 7.4096], [-1.8892, 10.3385, 7.8699], [-1.3578, 7.4487, 8.7025], [2.4612, 8.154, 9.8732], [4.2997, 4.4222, 6.9492], [-1.4061, 13.1426, 7.4096], [7.0453, 4.5763, 7.8699], [-3.9691, 13.2109, 8.7025], [-0.1501, 13.9162, 9.8732], [1.6884, 10.1844, 6.9492], [7.5284, 7.3804, 7.4096], [4.434, 10.3385, 7.8699], [4.9654, 7.4487, 8.7025], [8.7844, 8.154, 9.8732], [10.6229, 4.4222, 6.9492], [4.9171, 13.1426, 7.4096], [1.8227, 16.1007, 7.8699], [2.3541, 13.2109, 8.7025], [6.1731, 13.9162, 9.8732], [8.0116, 10.1844, 6.9492], [13.8516, 7.3804, 7.4096], [10.7572, 10.3385, 7.8699], [11.2886, 7.4487, 8.7025], [-1.2507, 2.3918, 9.8732], [5.4003, 15.9466, 6.9492], [-5.118, 7.3804, 7.4096], [-8.2124, 10.3385, 7.8699], [8.6773, 13.2109, 8.7025], [-3.862, 8.154, 9.8732], [2.0353, 2.9115, 6.5], [-5.9481, 11.8493, 8.3192], [2.9393, 3.5149, 8.8793], [-1.3043, 4.9203, 9.2879], [-8.1591, 12.0878, 9.6964], [0.7283, 3.7534, 10.2566], [-0.576, 8.6737, 6.5], [2.9863, 6.0871, 8.3192], [0.328, 9.2771, 8.8793], [-3.9156, 10.6825, 9.2879], [0.7753, 6.3256, 9.6964], [-1.883, 9.5156, 10.2566], [-3.1873, 14.4359, 6.5], [0.375, 11.8493, 8.3192], [9.2625, 3.5149, 8.8793], [5.0189, 4.9203, 9.2879], [-1.836, 12.0878, 9.6964], [7.0515, 3.7534, 10.2566], [5.7472, 8.6737, 6.5], [9.3095, 6.0871, 8.3192], [6.6512, 9.2771, 8.8793], [2.4076, 10.6825, 9.2879], [7.0985, 6.3256, 9.6964], [4.4402, 9.5156, 10.2566], [3.1359, 14.4359, 6.5], [6.6982, 11.8493, 8.3192], [4.0399, 15.0393, 8.8793], [11.3421, 4.9203, 9.2879], [4.4872, 12.0878, 9.6964], [1.8289, 15.2778, 10.2566], [12.0704, 8.6737, 6.5], [15.6327, 6.0871, 8.3192], [-3.3839, 3.5149, 8.8793], [8.7308, 10.6825, 9.2879], [13.4217, 6.3256, 9.6964], [10.7634, 9.5156, 10.2566], [-6.8992, 8.6737, 6.5], [-3.3369, 6.0871, 8.3192], [-5.9952, 9.2771, 8.8793], [-10.2388, 10.6825, 9.2879], [-5.5479, 6.3256, 9.6964], [-8.2062, 9.5156, 10.2566], [3.0181, 5.2663, 10.7181], [2.5311, 2.4315, 11.177], [-0.5823, 5.4423, 11.6999], [0.0219, 2.5135, 12.3776], [3.7813, 3.1489, 13.5692], [-7.6379, 11.8139, 14.4059], [1.5967, 3.4241, 15.0217], [-0.2539, 1.6996, 14.9619], [0.422, 11.0232, 10.7329], [-0.0769, 8.2088, 11.1828], [-3.1884, 11.2029, 11.6935], [-2.6027, 8.2953, 12.3597], [1.2193, 8.9533, 13.6175], [1.3757, 6.048, 14.5262], [-1.0208, 9.2672, 15.0693], [-2.9832, 7.679, 14.956], [9.3473, 5.2624, 10.7294], [-2.6766, 13.97, 11.1775], [5.7479, 5.4354, 11.6851], [6.3413, 2.5031, 12.3559], [-1.4142, 14.6975, 13.6365], [-1.182, 11.8438, 14.5274], [7.8426, 3.45, 15.0541], [-5.6534, 13.3604, 14.9414], [6.6941, 11.029, 10.6809], [6.2458, 8.2038, 11.1755], [3.1468, 11.2255, 11.6886], [3.7112, 8.2825, 12.3626], [7.5131, 8.9317, 13.6413], [7.7174, 6.0361, 14.5199], [5.26, 9.2434, 15.0794], [3.3807, 7.5774, 14.9592], [4.112, 16.792, 10.7019], [3.655, 13.9989, 11.1835], [12.0768, 5.4492, 11.6984], [1.1373, 14.0336, 12.3603], [5.0874, 14.8433, 13.618], [5.2753, 11.8277, 14.5096], [2.754, 15.056, 15.0271], [0.819, 13.4057, 14.9594], [-3.3107, 5.2538, 10.7384], [12.5459, 8.2308, 11.1888], [9.4823, 11.2063, 11.6571], [9.996, 8.3514, 12.4013], [-2.517, 3.1669, 13.666], [13.9862, 6.1069, 14.4845], [11.5389, 9.3093, 15.0531], [9.7, 7.5816, 14.9922], [-5.9172, 11.0011, 10.7406], [-6.3895, 8.2147, 11.1353], [-9.4568, 11.2103, 11.8495], [7.4244, 13.9337, 12.3028], [-5.1196, 8.9929, 13.6066], [-4.9871, 6.1465, 14.5471], [-8.5417, 9.1984, 14.7955], [7.8059, 12.3722, 15.206], [-7.233, 12.6376, 12.0594], [1.6934, 4.3281, 12.5881], [4.7251, 17.3574, 13.0186], [-0.4738, 4.4374, 14.013], [1.687, 6.8785, 12.0991], [-0.919, 10.1185, 12.6022], [-2.6267, 5.7455, 13.1927], [-0.6429, 7.1994, 13.5925], [-3.0952, 10.2567, 14.0335], [-0.8975, 12.6555, 12.0919], [8.0105, 4.3425, 12.5967], [-5.2429, 11.4915, 13.1861], [-3.2383, 12.9272, 13.5935], [5.8098, 4.4641, 13.9925], [8.0188, 6.8955, 12.0962], [5.3869, 10.0889, 12.5912], [3.7091, 5.7454, 13.1453], [5.6891, 7.1733, 13.5887], [3.2479, 10.2741, 14.0044], [5.3821, 12.661, 12.1168], [2.7733, 15.8787, 12.5856], [1.1337, 11.5294, 13.1759], [3.191, 12.9842, 13.6173], [12.1602, 4.454, 14.0216], [14.3061, 6.9275, 12.0598], [11.6734, 10.1516, 12.6301], [10.0329, 5.7383, 13.1622], [11.962, 7.2356, 13.5738], [9.4491, 10.383, 14.0978], [-4.6279, 6.9052, 12.0912], [-7.2565, 10.0228, 12.6647], [7.4355, 11.4368, 12.988], [-6.9301, 7.3053, 13.4808], [-9.9463, 11.1219, 14.5519]]}}}, "across [1-10]": {"note": "In r²SCAN the lowest routes run no nearer than 24° to this direction, and count by their component. To go straight that way takes a higher hop.", "the hops in one period of r²SCAN's route, each in some orientation and sense": [9, 2, 8, 5, 3, 7, 6, 4], "limiting hop": {"r²SCAN": 9, "PBEsol": 9, "RPBE": 9}, "energies and rates": "the same as along [1-10]", "log10 of the defect's own diffusion coefficient at 300 °C, in cm²/s": {"r²SCAN": -13.2, "PBEsol": -12.0, "RPBE": -11.4}}}, "in a cell of 72 sites, which isn't used": {"effective formation energy, eV": {"r²SCAN": -0.15, "PBEsol": -0.19, "RPBE": -0.1}, "migration barrier, eV": {"along [1-10]": {"r²SCAN": 1.33, "PBEsol": 1.2, "RPBE": 1.18}, "across [1-10]": {"r²SCAN": 1.33, "PBEsol": 1.2, "RPBE": 1.18}}}, "in a cell of 96 sites, which isn't used": {"effective formation energy, eV": {"r²SCAN": -0.17, "PBEsol": -0.22, "RPBE": -0.13}, "migration barrier, eV": {"along [1-10]": {"r²SCAN": 1.38, "PBEsol": 1.24, "RPBE": 1.2}, "across [1-10]": {"r²SCAN": 1.38, "PBEsol": 1.24, "RPBE": 1.2}}}, "for reference, copper's vacancy on (111), calculated alike": {"migration barrier, eV": {"r²SCAN": 0.74, "PBEsol": 0.75, "RPBE": 0.63}, "activation energy, with its formation, eV": {"r²SCAN": 1.61, "PBEsol": 1.68, "RPBE": 1.35}}, "doubts": ["No wider cell was run, for its cost.", "In r²SCAN the Cu vacancy on (110) forms for under 0.15 eV, so in equilibrium this face wouldn't stay as it was cut.", "Some of these results are doubtful; see the notes after them."], "notes_on_the_results": {"doubts": ["On the potential it also had a lower form that was too wide, deep or tangled to be followed.", "Its lowest form, or one on its route, disturbs atoms half a cell apart, and so feels its own image. A larger cell could change its energies by more than in our tests. ", "In r²SCAN the Al adatom on (110) forms for under 0.15 eV, so in equilibrium this face wouldn't stay as it was cut."]}, "run_times": ["r²SCAN relaxation of the crystal, and its stresses in each functional, in the DFT code (10 atoms): 344 s on 16 vCPUs (AMD EPYC).", "r²SCAN relaxation of the clean face in the DFT code (24 atoms): 620 s on 16 vCPUs (Intel Xeon).", "r²SCAN relaxation, 38 runs (71 to 168 atoms): 9 to 29 s each on one H100.", "r²SCAN single point, with a search for lower electronic states, in the DFT code, 46 runs (71 to 168 atoms): 18 to 46 s each on one H100.", "PBEsol single point, with a search for lower electronic states, in the DFT code, 47 runs (71 to 168 atoms): 13 to 28 s each on one H100.", "RPBE single point, with a search for lower electronic states, in the DFT code, 46 runs (71 to 168 atoms): 13 to 42 s each on one H100.", "r²SCAN vibrations in the DFT code, 3 runs (72 to 168 atoms): 102 to 282 s each on one H100.", "search for forms and paths on a learned potential, 4 runs (71 to 167 atoms): 597 to 2,459 s each on 16 vCPUs (AMD EPYC, Intel Xeon).", "r²SCAN single points on proposed structures in the DFT code (71 atoms): 132 s on 16 vCPUs (AMD EPYC).", "r²SCAN single points on proposed structures in the DFT code, 16 runs (71 to 167 atoms): 12 to 28 s each on one H100.", "r²SCAN climbing-image elastic band in the DFT code, 31 runs (71 to 167 atoms): 19 to 73 s each on one H100.", "r²SCAN vibrations, for some of the atoms, in the DFT code, 39 runs (71 to 167 atoms): 83 to 313 s each on one H100.", "r²SCAN single point, with a search for lower electronic states, in the DFT code, 16 runs (95 atoms): 410 to 2,227 s each on 16 vCPUs (AMD EPYC, Intel Xeon).", "PBEsol single point, with a search for lower electronic states, in the DFT code, 15 runs (95 atoms): 162 to 901 s each on 16 vCPUs (AMD EPYC, Intel Xeon).", "RPBE single point, with a search for lower electronic states, in the DFT code, 16 runs (95 atoms): 180 to 1,452 s each on 16 vCPUs (AMD EPYC, Intel Xeon)."]}